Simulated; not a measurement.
{"formula": "Ag2Ga2Te3Se", "space_group": "C2", "property": "point defect", "of": {"defect": "Ag vacancy"}, "method": {"name": "r²SCAN+rVV10 supercell at one k-point, searched from several starting structures in PBEsol, corrected for its size, and set against HSE06's band edges", "program": "VASP 6.6.1, with our DFT code for the band edges and the permittivity, and pydefect 0.10.1 for the correction", "known_error": "This sort of defect wasn't checked systematically, but donors' levels deeper than 0.1 eV were 0.4 eV from measured ones on average, and anion vacancies' 0.6 eV; formation energies were 0.5 eV off for Schottky and Frenkel pairs, nearly all in halides, and a like calculation of neutral oxygen vacancies was 0.8 eV off."}, "notes": ["Charges from +1 to −1 were calculated, in a supercell of 48 atoms whose images lie 11.6 Å apart. There, at one mean-value k-point, away from Γ, VASP relaxed six defect structures with PBEsol, and then, with r²SCAN+rVV10, the best at each charge that the defect held. A relaxation stops, often at its first step in the second functional, once it is predicted to gain under 4 meV more in the first or 8 meV in the second, and that gain is counted. One that runs out of steps may have up to 50 meV left. The size correction (after Kumagai and Oba) uses a static permittivity of 11.6 to 12.0 by axis.", "The remaining notes are on the crystal's structure and ground state.", "r²SCAN+rVV10 puts Cu's and Ag's filled d levels too high, so such a compound's gap is typically 0.6 to 1.1 eV too narrow, and can close.", "With spin–orbit coupling a gap in r²SCAN+rVV10 is usually too narrow, so it needn't be nearer the real one than the gap without."], "values": {"host_band_gap_eV": 1.26, "stable_charges": [0, -1], "transition_levels": [{"charges": "0/-1", "above_valence_band_eV": 0.03, "below_conduction_band_eV": 1.23, "kind": "shallow acceptor"}], "formation_energy_with_fermi_level_at_valence_band_top_eV": {"0": 0.62, "-1": 0.65}, "formation_energy_with_fermi_level_in_mid_gap_eV": 0.02, "growth_for_these_energies": {"favours_the_defect": "most", "chemical_potentials_from_elements_at_0_K_eV": {"Ag": -0.12}, "in_equilibrium_with": ["the phases into which the crystal would decompose, in its place", "elemental Te", "solid Ag₂Te from the Materials Project"]}, "opposite_growth": {"chemical_potentials_from_elements_at_0_K_eV": {"Ag": 0.0}, "in_equilibrium_with": ["the phases into which the crystal would decompose, in its place", "elemental Ag"], "adds_to_formation_energy_eV": 0.12}}, "structure": {"cell": {"a": 13.197, "b": 6.291, "c": 6.198, "beta": 117.02}, "sites": [["Ag", "4c", 0.1179, 0, 0.857], ["Ga", "4c", 0.1218, 0.4778, 0.3822], ["Te", "2a", 0, 0.7118, 0], ["Te", "4c", 0.2499, 0.7345, 0.7341], ["Se", "2b", 0, 0.2663, 0.5]], "relaxed_in": "r²SCAN+rVV10", "starting_structure": "a calculated one from the Open Quantum Materials Database"}, "ground_state": {"method": "r²SCAN+rVV10", "program": "our DFT code", "energy_above_hull_meV_per_atom": 9, "magnetic_order": "none"}, "notes_on_the_results": {"notes": ["Aligned by the mean electrostatic potential, HSE06's valence-band top lies 0.28 eV below r²SCAN+rVV10's, and its conduction-band bottom 0.23 eV above r²SCAN+rVV10's, whose gap is 0.75 eV with the supercell's settings. These values leave out spin–orbit coupling, which narrows the ground state's gap by 0.14 eV. Unless it is said below, a deep level stays put while those edges move, so its depth changes by that edge's shift.", "The level (0/−1) is shallow: no deeper state of its hole was found by a search that began in PBEsol, and a hydrogen-like model with a calculated band mass of 0.3 free-electron masses binds it by roughly 0.03 eV.", "At a charge of −1, its nearest Se (at first 2.65 Å away) moves about 0.2 Å inwards, and its 3 nearest Te (at first 2.76 to 2.78 Å away) move about 0.25 Å inwards.", "These energies put the crystal 9 meV per atom above its competing phases of other formulas, which is within the functional's error, so it is taken as level with them, which narrows the chemical potentials' range or fixes them.", "With the Fermi level less than 0.61 eV below the conduction-band bottom its energy is below zero, so it would form until it had pushed the Fermi level back."]}, "run_times": {"this_property": ["Our DFT code, r²SCAN single point, 2 runs (8 atoms): 12 s (48 k-points) and 27 s (180 k-points) on 4 vCPUs (AMD EPYC).", "Our DFT code, r²SCAN single point with band energies (8 atoms, 120 k-points, bands at 157 k-points): 16 s on 16 vCPUs (AMD EPYC).", "Our DFT code, r²SCAN single point with band energies, 2 runs (8 atoms): 22 s (120 k-points, bands at 5 k-points) and 23 s (75 k-points, bands at 4 k-points) on 4 vCPUs (AMD EPYC).", "Our DFT code, HSE06 single point with band energies (8 atoms, 75 k-points, bands at 1 k-point): 2.2 min on 16 vCPUs (AMD EPYC).", "Our DFT code, HSE06 single point (8 atoms, 75 k-points): 2.1 min on 16 vCPUs (AMD EPYC).", "Our DFT code, r²SCAN DFPT Γ-point phonons, permittivity and Born charges with their ground state (8 atoms, 180 k-points, further k-points of its own for the field's response): 4.6 min on 16 vCPUs (AMD EPYC).", "pydefect, finite-size charge corrections, 5 runs: 2 s each on 4 vCPUs (AMD EPYC), summing to 10 s.", "Its runs, timed or not, include those on the perfect crystal, and any on an element, but not those behind its hull of competing phases."]}}